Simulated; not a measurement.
{"formula": "Tl2Y2TiS6", "space_group": "C2/m", "property": "band gap", "method": {"name": "HSE06, without phonons or spin–orbit coupling, but for the values that name the coupling", "program": "dft", "known_error": "In our tests on 150 semiconductors to which it gave 1 to 4 eV, HSE06 missed the measured gap by 0.3 eV on average, and was up to about 1 eV too narrow in ionic ones."}, "notes": ["The change that spin–orbit coupling makes to the gap is from HSE06 made self-consistent with it.", "Coordinates of k are in the reciprocal axes of the conventional cell."], "values": {"band_gap_eV": 1.47, "gap_type": "indirect", "valence_top_at": "zone-boundary point k = (0, 0, 0.5)", "conduction_bottom_at": "zone-boundary point k = (0, 1, 0)", "least_direct_gap_eV": 1.67, "least_direct_gap_at": "zone-boundary point k = (0, 0, 0.5)", "band_gap_with_spin_orbit_eV": 1.44, "least_direct_gap_with_spin_orbit_eV": 1.64}, "structure": {"cell": {"a": 6.646, "b": 11.444, "c": 7.747, "beta": 107.27}, "sites": [["Tl", "4g", 0, 0.1718, 0], ["Y", "4h", 0, 0.333, 0.5], ["Ti", "2c", 0, 0, 0.5], ["S", "4i", 0.2358, 0, 0.3049], ["S", "8j", 0.2206, 0.152, 0.6935]], "relaxed_in": "r²SCAN+rVV10", "starting_structure": "a calculated one from the Alexandria database"}, "ground_state": {"method": "r²SCAN+rVV10", "program": "dft", "energy_above_hull_meV_per_atom": 47, "band_gap_eV": 0.91, "band_gap_with_spin_orbit_eV": 0.89, "magnetic_order": "none"}, "run_times": {"this_property": ["HSE06 single point with band energies, 2 runs (11 atoms): 13 s (18 k-points, bands at 2 k-points) and 18 s (63 k-points, bands at 6 k-points) on 16 vCPUs.", "HSE06+SOC single point with band energies (11 atoms, 18 k-points, bands at 2 k-points): 54 s on 16 vCPUs (Intel Xeon).", "Together these used 23 vCPU-minutes."]}}